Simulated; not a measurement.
{"conductor": "CuAl2 (θ phase)", "boundary": "(112)[1-10] symmetric tilt boundary", "disorientation_deg": 59, "guest": "Cu in place of Al", "series": ["The resistance that guests add to the (112)[1-10] symmetric tilt boundary of CuAl2 (θ phase)", "The resistance that Cu adds to conductors' grain boundaries"], "method": "Landauer transmission at zero bias between two semi-infinite perfect crystals, from plane-wave PAW DFT in our DFT code, in r²SCAN, PBEsol and LAK (the meta-GGA of Lebeda, Aschebrock and Kümmel), all on one structure. The junction's potential comes from a slab of 275 atoms, with about 15 Å or more of each crystal, k-points that span 38 Å or more, a Gaussian smearing of 0.1 eV and no search for lower electronic states. Each crystal's potential comes from a bulk run of its own. The plane waves fade out smoothly around 450 eV in r²SCAN, 360 eV in PBEsol and 570 eV in LAK. The conductance per area, G, is averaged over the electrons' energies at 300 K, with the atoms at rest, and is summed over 636 inequivalent k-points in r²SCAN, which the program refined. With G₁ and G₂ the perfect crystals' ballistic conductances, the specific resistance is 1/G − (1/G₁ + 1/G₂)/2, a formula that takes the arriving electrons' directions to be randomised. 1 fΩ m² is 10⁻¹⁵ Ω m². Those sizes and methods are of the cell with 1.21 guests per nm². The clean boundary has the same cutoffs, in its own repeat.", "structure_found_by": "The clean boundary is flat, ordered and at 0 K. 14,672 trials on interatomic potentials, ranked by the learned potential PET-MAD, proposed its forms, at the crystal's own composition. r²SCAN relaxed the best in a periodic bicrystal, whose boundaries are about 12 Å apart, and this is the lowest that ended soundly, or the simplest that ties with it. It was then set between two perfect crystals at r²SCAN's lattice, which were held at the offset of that bicrystal's grains, and r²SCAN relaxed the 18 Å between them again, in a slab with about 7 Å or more of each. At 1.21 guests per nm², a learned potential proposed the guest's sites, r²SCAN relaxed 11 of them, and the lowest sound one was taken. Every cell was relaxed as a bicrystal with guests at one of its two boundaries, whose grains could part and slide, and then between perfect crystals as the clean one was. The guests are an ordered array, and not a random one. The dilute guest had no moment over 0.1 μB, so no cell has spin.", "tests": "On 15 ordered grain boundaries in 11 conductors, 25 Å of each crystal in the slab changed the resistance by at most 0.5%. Relaxing a region about 10 Å thicker around each of those boundaries changed its resistance by at most 2%. As a second code, SIESTA with TBtrans repeated 200 of our smaller ordered boundaries in PBEsol, on the same structures and by the same formula. Of those, 95 had a guest, and 183 were drawn at random. It gave no result on 2 more. Our DFT code's whole resistance differed from SIESTA's by a median 1.3%, and by at most 20%. In seven null tests, in which the guest was the host's own atom in a shaken supercell, the resistance came within 1.5% of the clean boundary's, and our margin for a real change is twice that. Without the refined run, what the guests add in the main method moved by a median 0.2% of the clean boundary's resistance, and by at most 3%, in 51 cells of 19 cases. A null test at copper's coherent twin was then 3.6% off, so without that run the margin is 7% at a boundary that reflects under a tenth.", "lab_check": "We found no usable measurement of what a known amount of an impurity adds to a boundary's resistance. On elemental metals' clean boundaries this method missed its lab check, as in earlier studies, since real polycrystals resisted up to several times as much.", "doubts": ["Some of these results are doubtful; see the notes after them."], "the_dilute_site": {"about": "In r²SCAN, PBEsol and RPBE, on r²SCAN's structures, scaled to each method's lattice, at a fixed length and at 0 K. A negative energy favours the boundary over the guest's lowest such site in the bulk. In 20 tests, twice the area moved such an energy by about 0.04 eV on average (3 to 6% of the mean size), and by 0.2 eV at most. The lab check above isn't of these energies.", "sort": "in place of Al", "distance_from_the_boundary's_plane_A": 0.71, "segregation_energy_eV": {"r²SCAN": -0.73, "PBEsol": -0.75, "RPBE": -0.66}}, "by_coverage": [{"guests_per_nm2": 1.21, "guests'_spacing_along_their_rows_and_between_those_A": [9.8, 8.5], "doubts": ["Some of these results are doubtful; see the notes after them."], "results": {"r²SCAN": {"specific_resistance_fOhm_m2": 0.57, "conductance_per_fOhm_m2": 0.6343, "perfect_crystal's_ballistic_conductance_per_fOhm_m2": 0.994, "percent_of_channels_reflected": 36.2, "program's_estimate_of_the_k_sum's_error_in_the_conductance_percent": 0.8}, "PBEsol": {"specific_resistance_fOhm_m2": 0.496, "conductance_per_fOhm_m2": 0.6803, "perfect_crystal's_ballistic_conductance_per_fOhm_m2": 1.03, "percent_of_channels_reflected": 33.8, "program's_estimate_of_the_k_sum's_error_in_the_conductance_percent": 0.8}, "LAK": {"specific_resistance_fOhm_m2": 0.594, "conductance_per_fOhm_m2": 0.6169, "perfect_crystal's_ballistic_conductance_per_fOhm_m2": 0.974, "percent_of_channels_reflected": 36.6, "program's_estimate_of_the_k_sum's_error_in_the_conductance_percent": 0.8}}, "clean_boundary's_specific_resistance_fOhm_m2": {"r²SCAN": 0.588, "PBEsol": 0.516, "LAK": 0.612}, "added_resistance_fOhm_m2": {"r²SCAN": -0.018, "PBEsol": -0.02, "LAK": -0.018}, "added_as_percent_of_the_clean": {"r²SCAN": -3, "PBEsol": -4, "LAK": -3}, "agreement": "The change is within our margin of 3% in some of the methods.", "in_r²SCAN": {"guest's_neighbours_within_1.25_times_its_shortest_bonds_A": {"Al": [2.48, 2.49, 2.52, 2.72, 2.95, 2.95], "Cu": [2.49, 2.52, 2.57, 2.59, 2.62, 2.73]}, "widening_over_the_clean_boundary_A": -0.05, "grains'_slide_from_the_start_A": 0.04, "largest_change_in_a_distance_under_3.5_A_from_the_start_A": 0.03, "guest's_Bader_charge_e": "left out, as the program doubted its basins"}, "notes_on_the_results": {"doubts": ["In r²SCAN and PBEsol and LAK this cell or the clean one lacks the second, refined self-consistent run, so their difference is less sure."]}}], "the_boundary": {"about": "In r²SCAN, for the clean boundary in the periodic bicrystal. A bond joins unlike atoms within 3.2 Å. An atom is disturbed if its neighbours lie, as a root mean square, over a tenth of the shortest bond from their places in either grain. So small an energy is sensitive to the k-points. ", "lattice_constants_A": [6.001, 6.001, 4.8], "energy_J_m2": 0.232, "excess_volume_A3_per_A2": 0.06, "repeat's_area_A2": 82.8, "the_boundary's_plane_is": "no mirror or glide plane", "disturbed_atoms_per_nm2": 41.1, "net_bonds_missing_per_nm2": -7.3, "shortest_distances_A": {"bicrystal": {"Al–Al": 2.61, "Al–Cu": 2.39, "Cu–Cu": 2.39}, "bulk": {"Al–Al": 2.7, "Al–Cu": 2.56, "Cu–Cu": 2.4}}}, "structure_at_1.21_guests_per_nm2": {"guest's_place_among_the_atoms_between_counted_from_0": 46, "repeat_in_the_plane_A": [[8.4873, 4.8752, 0.0], [0.0, 9.7504, 0.0]], "lower_crystal": {"fills_the_heights_below_A": 3.464, "vectors_A": [[0.0, 4.8752, 0.0], [-8.4873, 0.0, 0.0], [4.2436, -1.1814, 2.089]], "atoms_A": [["Cu", 3.229, 4.836, 5.885], ["Cu", 3.229, 3.655, 7.974], ["Al", 1.107, 8.45, 6.551], ["Al", 5.351, 4.916, 7.309], ["Al", 3.999, 7.274, 5.885], ["Al", 2.459, 6.092, 7.974]]}, "atoms_between_A": [["Cu", 3.231, 10.894, 3.791], ["Al", 2.463, 3.581, 3.791], ["Cu", 3.229, 6.017, 3.795], ["Al", 2.462, 8.455, 3.787], ["Cu", 7.473, 10.899, 3.782], ["Al", 8.243, 13.339, 3.778], ["Cu", 7.478, 6.026, 3.78], ["Al", 8.245, 8.464, 3.778], ["Al", 5.353, 4.766, 4.453], ["Al", 5.351, 9.639, 4.451], ["Al", 1.11, 6.105, 5.211], ["Al", 1.113, 1.237, 5.213], ["Cu", 7.468, 9.73, 5.863], ["Al", 6.704, 12.174, 5.867], ["Cu", 7.473, 4.861, 5.859], ["Al", 6.708, 7.291, 5.87], ["Cu", 3.232, 4.835, 5.889], ["Al", 4.0, 7.272, 5.884], ["Cu", 3.233, 9.716, 5.881], ["Al", 3.996, 2.401, 5.889], ["Al", 1.101, 8.462, 6.497], ["Al", 1.107, 3.587, 6.517], ["Al", 5.351, 4.971, 7.288], ["Al", 5.348, 9.792, 7.301], ["Al", 8.288, 11.045, 7.908], ["Cu", 7.482, 8.53, 7.943], ["Al", 8.258, 6.15, 7.948], ["Cu", 7.467, 13.431, 7.95], ["Cu", 3.225, 8.5, 7.962], ["Al", 2.436, 10.979, 7.96], ["Al", 2.456, 6.088, 7.977], ["Cu", 3.235, 3.656, 7.994], ["Al", 5.354, 12.157, 8.607], ["Al", 5.342, 7.271, 8.72], ["Al", 1.104, 8.699, 9.288], ["Al", 1.091, 3.725, 9.328], ["Al", 6.795, 9.903, 9.83], ["Al", 6.72, 5.008, 9.891], ["Al", 3.927, 9.71, 9.98], ["Cu", 3.218, 2.383, 10.098], ["Cu", 3.169, 7.29, 10.106], ["Al", 3.866, 4.829, 10.115], ["Cu", 7.421, 7.387, 10.192], ["Cu", 7.408, 12.301, 10.197], ["Al", 1.033, 6.176, 10.762], ["Al", 1.148, 1.401, 10.984], ["Cu", 5.303, 6.463, 11.322], ["Al", 5.251, 11.546, 11.376], ["Al", 0.259, 8.78, 11.819], ["Al", -0.008, 3.931, 11.864], ["Cu", 5.884, 8.97, 11.839], ["Cu", 6.318, 4.046, 12.085], ["Cu", 3.066, 5.961, 12.284], ["Al", 3.269, 8.375, 12.274], ["Al", 3.09, 3.262, 12.353], ["Al", 7.352, 6.285, 12.781], ["Al", 7.445, 11.134, 12.98], ["Cu", 1.147, 7.38, 13.588], ["Cu", 1.005, 2.504, 13.591], ["Cu", 5.229, 7.411, 13.661], ["Cu", 5.243, 12.295, 13.701], ["Al", 4.695, 4.998, 13.804], ["Al", 1.836, 9.945, 13.835], ["Al", 4.598, 9.949, 13.85], ["Al", 1.642, 4.956, 13.898], ["Al", 7.403, 13.616, 14.427], ["Al", 7.348, 8.672, 14.429], ["Al", 3.127, 2.478, 15.117], ["Al", 3.158, 7.307, 15.115], ["Cu", 1.029, 8.582, 15.786], ["Al", 0.225, 1.283, 15.806], ["Al", 0.235, 6.192, 15.838], ["Cu", 0.986, 3.678, 15.844], ["Cu", 5.256, 8.591, 15.831], ["Al", 6.064, 11.072, 15.851], ["Al", 6.037, 6.193, 15.85], ["Cu", 5.258, 3.722, 15.858], ["Al", 3.135, 9.879, 16.49], ["Al", 3.124, 5.005, 16.501], ["Al", 7.389, 13.389, 17.261], ["Al", 7.367, 8.504, 17.281], ["Cu", 1.011, 9.764, 17.905], ["Al", 1.781, 7.329, 17.906], ["Al", 1.774, 2.446, 17.913], ["Cu", 1.004, 4.893, 17.922], ["Al", 4.483, 7.337, 17.916], ["Al", 4.476, 12.209, 17.917], ["Cu", 5.255, 9.779, 17.918], ["Cu", 5.251, 4.899, 17.93], ["Al", 7.375, 11.037, 18.585], ["Al", 7.376, 6.148, 18.585], ["Al", 3.123, 4.815, 19.34], ["Al", 3.128, 9.691, 19.333], ["Cu", 5.249, 6.07, 20.007], ["Al", 6.024, 3.631, 20.016], ["Cu", 5.251, 10.945, 20.005], ["Al", 6.024, 8.506, 20.013], ["Cu", 1.006, 6.068, 20.007], ["Al", 0.236, 3.627, 20.012], ["Cu", 1.006, 1.188, 20.003], ["Al", 0.236, 8.503, 20.005], ["Al", 3.127, 2.439, 20.688], ["Al", 3.127, 7.322, 20.689]], "upper_crystal": {"fills_the_heights_above_A": 21.047, "vectors_A": [[0.0, -4.8752, 0.0], [8.4873, 0.0, 0.0], [-4.2436, 1.1814, 2.089]], "atoms_A": [["Cu", 5.25, 4.88, 17.914], ["Cu", 5.25, 6.061, 20.003], ["Al", 7.372, 1.266, 18.579], ["Al", 3.129, 4.8, 19.337], ["Al", 4.48, 2.442, 17.914], ["Al", 6.021, 3.623, 20.003]]}}, "notes_on_the_results": {"doubts": ["Its disturbed atoms lie in separate layers, or spread over more than 9 Å, so it may include a fault beside the named boundary, and its values are those of the whole.", "Few or none of the search's random starts led straight to this form, so a lower one may well exist."]}, "run_times": ["r²SCAN relaxation between two leads, in our DFT code (179 atoms): 13 s on one H200.", "r²SCAN relaxation of a bicrystal and its third vector, in our DFT code, 2 runs (138 atoms): 47 to 86 s each on 32 vCPUs (AMD EPYC, Intel Xeon).", "r²SCAN relaxation between two leads, in our DFT code (179 atoms): 165 s on 32 vCPUs (Intel Xeon).", "r²SCAN transmission in our DFT code, 2 runs (275 atoms): 8,828 to 11,443 s each on 32 vCPUs (AMD EPYC 9755, Intel Xeon).", "PBEsol transmission in our DFT code (275 atoms): 4,904 s on 32 vCPUs (AMD EPYC).", "LAK transmission in our DFT code (275 atoms): 27,633 s on 32 vCPUs (AMD EPYC).", "PBEsol transmission in our DFT code (275 atoms): 301 s on one H100.", "LAK transmission in our DFT code (275 atoms): 427 s on one H100."]}